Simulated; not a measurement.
{"series": "the O 1s line of a film, from that of the amorphous La₂O₃ beside it, by the film", "what_changes": "the film or its model, and with it the interfaces' bonds and dipoles", "about": "These values are gathered from the members' own records, and the series may have further members that aren't given here. A pair of members is compared in the methods that have both. The methods disagree on it if two put it in opposite orders, each by more than any stated margin, and it's otherwise too close to tell if one is within that margin. Signs are counted likewise. A percentage is null where the mean size is within the margin. Agreement between methods doesn't show that they're right.", "quantities": [{"quantity": "the shift between their mean lines, in eV", "methods_and_checks": ["XPS binding energies by ΔSCF in VASP 6.6.1, with plane waves to 420 eV and PAW potentials, in the screened hybrid HSE06, the meta-GGA r²SCAN and the GGA PBEsol, each self-consistent. A binding energy is the total energy with one core electron taken from one atom, less the ground state's, with the atoms held. The valence electrons relax about the hole. The hole is spherical and has no spin, and the other core electrons are frozen, so there are no multiplets, spin–orbit splittings, satellites or widths. The structures were relaxed beforehand in our DFT code's HSE06. The runs have the one k-point (¼, ¼, ¼). The electron leaves the cell, and the hole's periodic images are removed by this study's own solution of Komsa and Pasquarello's model, with the layers' calculated optical permittivities. That leaves a lone hole at its nearest interface, with the thick layer on each side going on for ever, and with any layer of under 8.5 Å between them as it is. No layer has free carriers. Each binding energy is calculated as a difference from the same line in a gas, and put on an absolute scale by the measured O 1s at 539.9 eV in H₂O (as given in Huang, J. Chem. Theory Comput., 20, 7990, 2024). A shift uses no measured value. The valence edge of amorphous La₂O₃ is its bulk's, at the layer's middle in the clean stack, in each functional's own bands, and a crystal's includes spin–orbit coupling. Its distance from this cell's last filled level is our DFT code's, with r²SCAN's for PBEsol. A measurement from the Fermi level is higher by that level's height over the edge. Against measurements, this study's HSE06 values (r²SCAN's at metals) were off on average by 0.32 eV (28.4%) in 55 shifts of atoms at interfaces or defects (with the right sign in 50 of the 51 of 0.3 eV or more), 0.33 eV (12.1%) in 16 shifts between layers (with the right sign in 16 of the 16 of 0.3 eV or more) and 0.42 eV (42% of a typical shift of 1 eV) in 38 lines counted from another element's or from a metal's Fermi level. Our marks are 25% with nine right signs in ten for each of the first two groups, and 0.5 eV for the third. By those, the first misses. Without GeO₂'s values, whose miss led us to change Ge's PAW file, the first group was 0.29 eV (26.6%) off, and the first misses. 49 more measured values have no calculated one. A measured peak's assignment to a bonding is itself often inferred, and some were measured on another shell, as Ga's and Ge's 3d. Of the shifts in the first two groups, O's 12 were 0.50 eV (32.1%) off. As a test of the frozen core, HSE06's shifts between gas molecules were set against all-electron ΔSCF in PySCF: O 1s was, on average over 15 shifts, 0.02 eV (1%) off. Each value is a layer's mean, in one small model, and atoms of one bonding differ by a few tenths of an eV in a glass. The core is frozen but for the hole."], "members": [{"member": "amorphous HfO₂, in a stack of amorphous La₂O₃ on amorphous HfO₂", "HSE06": 1.49, "r²SCAN": 1.41, "PBEsol": 1.29}, {"member": "amorphous SiO₂, in a stack of amorphous La₂O₃ on amorphous SiO₂", "HSE06": 4.14, "r²SCAN": 4.1, "PBEsol": 3.84}], "agreement": {"margin": 0.1, "all methods": {"on_each_member's_sign": {"agree": 2, "disagree": 0}, "on_each_pair's_order": {"agree": 1, "disagree": 0}}, "r²SCAN against HSE06": {"on_each_member's_sign": {"agree": 2, "disagree": 0}, "on_each_pair's_order": {"agree": 1, "disagree": 0}, "mean_difference": -0.06, "mean_absolute_difference_as_percent_of_the_mean_size": 2.1, "mean_absolute_difference_in_changes_between_members_as_percent_of_their_mean_size": 1.5}, "PBEsol against HSE06": {"on_each_member's_sign": {"agree": 2, "disagree": 0}, "on_each_pair's_order": {"agree": 1, "disagree": 0}, "mean_difference": -0.25, "mean_absolute_difference_as_percent_of_the_mean_size": 8.9, "mean_absolute_difference_in_changes_between_members_as_percent_of_their_mean_size": 3.8}}}]}